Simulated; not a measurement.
{"formula": "Na5Dy4Si4O16F", "space_group": "I-4", "property": "dielectric response", "method": {"name": "r²SCAN perturbation theory, at 0 K", "program": "our DFT code", "known_error": "In our tests against measurements, in r²SCAN, electronic permittivities of main-group and closed-shell compounds were typically 4% too high (65 crystals), and static ones under 20 were 4% off (85, mostly measured at room temperature); in oxides with 4f in the core, three electronic ones were within 7% and four static ones under 30 were 1 to 22% off."}, "notes": ["The indices and the reflectance, at normal incidence, hold well below the gap and above the vibrations, and the polarisability is by Clausius and Mossotti's relation. A single permittivity is a mean over directions, and the single index and the reflectance follow from the mean electronic permittivity. The principal indices are listed lowest first, and the birefringence is their spread.", "Tensors have x along a and y in the plane of a and b, and a Born tensor is that of the atom at its site's listed position, with a row for each direction of the field. An element's sites are numbered in the structure's order.", "The listed frequencies are harmonic, at Γ and transverse, with each degenerate set given once. Stability away from Γ wasn't calculated.", "The static permittivity is for a cell that keeps its shape, so it leaves out any part from a piezoelectric strain.", "The remaining notes are on the crystal's structure and ground state.", "Dy is calculated as trivalent, with its 4f electrons held in the core, so their moment and levels are left out. Its PAW file is pslibrary's, regenerated with an added f projector that was set by agreement with VASP.", "The gap in r²SCAN is usually too narrow, but the 4f levels that are left out, above all Pr's and Tb's, can really lie inside a wide gap, and make the real one narrower still."], "structure": {"cell": {"a": 11.538, "c": 5.396}, "sites": [["Na", "2a", 0, 0, 0], ["Na", "8g", 0.0891, 0.3946, 0.4897], ["Dy", "8g", 0.1155, 0.8179, 0.4759], ["Si", "8g", 0.1039, 0.247, 0.9888], ["O", "8g", 0.0336, 0.2071, 0.7414], ["O", "8g", 0.0488, 0.1853, 0.2322], ["O", "8g", 0.1097, 0.3873, 0.0179], ["O", "8g", 0.2034, 0.7636, 0.0676], ["F", "2b", 0, 0, 0.5]], "relaxed_in": "r²SCAN", "starting_structure": "a calculated one from the Materials Project"}, "values": {"static_permittivity": 11.3, "electronic_permittivity": 2.97, "ionic_permittivity": 8.38, "refractive_index": 1.72, "principal_refractive_indices": [1.718, 1.718, 1.731], "birefringence": 0.014, "reflectance_below_the_gap": 0.07, "electronic_polarisability_Å3_per_formula_unit": 34.0, "static_permittivity_tensor": [[9.63, 0, 0], [0, 9.63, 0], [0, 0, 14.8]], "electronic_permittivity_tensor": [[2.95, 0, 0], [0, 2.95, 0], [0, 0, 3.0]], "born_charges_e": [{"site": "Na1", "mean": 1.12, "tensor": [[1.11, 0.02, 0], [-0.02, 1.11, 0], [0, 0, 1.13]]}, {"site": "Na2", "mean": 1.13, "tensor": [[1.15, 0.05, 0], [0.07, 1.16, 0.01], [-0.01, 0.01, 1.07]]}, {"site": "Dy", "mean": 3.69, "tensor": [[4.04, -0.16, -0.16], [-0.15, 3.44, -0.02], [-0.05, -0.05, 3.59]]}, {"site": "Si", "mean": 2.93, "tensor": [[2.77, 0.45, -0.03], [0.39, 2.66, 0.08], [-0.09, 0.02, 3.37]]}, {"site": "O1", "mean": -2.01, "tensor": [[-2.28, -0.05, -0.53], [-0.07, -1.34, -0.41], [-0.5, -0.4, -2.4]]}, {"site": "O2", "mean": -1.99, "tensor": [[-2.15, -0.14, 0.37], [-0.08, -1.37, 0.42], [0.38, 0.45, -2.44]]}, {"site": "O3", "mean": -1.77, "tensor": [[-1.87, -0.16, -0.02], [-0.14, -2.09, -0.07], [-0.01, -0.1, -1.35]]}, {"site": "O4", "mean": -1.92, "tensor": [[-1.83, 0.25, 0.33], [0.2, -2.02, 0.04], [0.36, 0, -1.9]]}, {"site": "F", "mean": -1.4, "tensor": [[-1.64, -0.05, 0], [0.05, -1.64, 0], [0, 0, -0.92]]}], "infrared_active_frequencies_cm-1": [85, 87, 100, 112, 114, 130, 145, 155, 156, 172, 177, 177, 195, 200, 212, 223, 228, 230, 236, 238, 270, 277, 277, 307, 320, 321, 382, 393, 414, 442, 493, 507, 523, 537, 568, 570, 861, 869, 903, 912, 933, 933, 967, 976], "permittivity_that_each_adds": [0.02, 0.07, 1.41, 0.05, 0.3, 0.01, 0.01, 0.2, 0.03, 1.04, 0.14, 0.03, 1.31, 0.19, 0.42, 0.09, 0.06, 0.98, 0.11, 0.04, 0.16, 0.68, 0.05, 0.04, 0.01, 0.02, 0.0, 0.0, 0.0, 0.0, 0.02, 0.26, 0.05, 0.06, 0.0, 0.01, 0.0, 0.04, 0.12, 0.03, 0.18, 0.02, 0.1, 0.0], "other_optical_frequencies_cm-1": [103, 110, 125, 153, 158, 178, 182, 219, 241, 251, 269, 308, 387, 418, 497, 520, 547, 858, 910, 926, 978], "highest_polar_longitudinal_frequency_cm-1": 1039}, "ground_state": {"method": "r²SCAN", "program": "our DFT code", "energy_above_hull_meV_per_atom": 0, "magnetic_order_without_4f_moments": "none"}, "notes_on_the_results": {"notes": ["Of the 8.38 that the ions add to the mean permittivity, 1.41 comes from the vibration at 100 cm⁻¹ (kinetic energy 78% Na and 14% Dy), 1.31 from that at 195 cm⁻¹ (65% O and 23% Dy) and 1.04 from that at 172 cm⁻¹ (54% Na, 20% O, 12% Dy and 11% F). The polar vibrations' mean frequency, weighted by what each adds and taken over inverse squares, is 164 cm⁻¹.", "The lowest optical vibration's kinetic energy is 59% Na, 26% Dy and 11% O, and the highest one's 58% O and 42% Si."]}, "run_times": {"this_property": ["Our DFT code, r²SCAN DFPT Γ-point phonons, permittivity and Born charges with their ground state (30 atoms, 24 k-points): 22 min on 16 vCPUs (Intel Xeon)."]}}